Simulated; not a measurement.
{"material": "PdSn on GaP(001)", "family": "metallic compounds on III–V and II–VI semiconductors", "design": {"semiconductor": "GaP", "face": "(001)", "contact": "PdSn"}, "name": "PdSn on GaP(001)", "semiconductor": "GaP", "semiconductor_face": "(001)", "contact": "PdSn", "contact_structure": "relaxed from COD 9008938", "contact_space_group": "Pnma", "spin": "none, so any magnetic order is left out", "terminating_element": null, "segregated_element": null, "method": "Periodic cells of alternating semiconductor and contact, each with two interfaces and its own orientation of the contact, which takes the strain. The learned potential PET-MAD chose each cell's endings and arrangement. Our DFT code then relaxed all but the semiconductor's middle in r²SCAN (PAW, 480 eV). A barrier joins r²SCAN's Fermi level to the bulk's HSE06 band edges through the electrostatic potential in that middle, with spin–orbit coupling in the valence edge. It and the interface energy are means of the cell's two interfaces. The interface energy is against the bulk semiconductor and the strained contact, whose strain energy is the learned potential's, at the chemical potentials given, which are in the middle of any range that is left free, and against the pure element for any added atoms. That with no reservoir has each cell at the potentials that favour it least, of those that the two crystals allow. A relaxation has settled once its forces are under 0.12 eV/Å and the next step promises under 0.03 eV, or once they are under 0.35 eV/Å and two steps have gained under 0.03 eV.", "check_against_measurements": {"summary": "This method failed its comparison with measurements on such contacts. Against 47 published barriers of cleanly laid contacts on III–V crystals, nearly all pure metals and two on an antimony-covered face, it was 0.30 eV off (root mean square), and 0.19 eV too low on average. The difference between two contacts on one crystal was 0.22 eV off, which is worse than the 0.17 eV of predicting none, though the difference between two semiconductors under one metal did beat that. These compounds, the ordered alloys and interface energies are unchecked. So these values are this method's, and aren't known to be a real contact's.", "properties": {}}, "notes": ["every interface is clean and at 0 K; the search lets the outer 3 to 4 Å of each crystal mix, which for a reactive metal can take up most or all of the contact, as that may be only 11 Å thick", "the search is short and can miss the lowest arrangement, and the barriers have no image lowering or band bending", "the k-mesh is shifted to leave out the zone's centre, so states at a band's very edge aren't sampled; a negative barrier means that the Fermi level lies in the band, and its size is rough", "VASP supplied the band edges' small steps from the k-mesh to the true extrema, and the spin–orbit shift"], "electron_barrier_eV": 1.29, "hole_barrier_eV": 0.94, "hse06_band_gap_eV": 2.23, "interface_energy_J_per_m2": 0.99, "interface_energy_with_no_reservoir_J_per_m2": 1.41, "values_are": "means over the cells", "cells_without_a_result": 0, "barrier_standard_error_eV": 0.08, "barrier_standard_error_is": "from the 0.14 eV by which such a contact's cells usually scatter", "chemical_potentials_against_the_elements_eV": {"Ga": -0.53, "P": -0.53, "Pd": -0.57, "Sn": -0.57}, "cells": [{"contact_face": "(011)", "contact_strains_percent": [2.0, -5.8], "area_angstrom2": 89.1, "formula": "Ga55P48Pd33Sn26", "electron_barrier_eV": 1.3, "hole_barrier_eV": 0.93, "interface_energy_J_per_m2": 0.94, "rough_electron_barriers_at_the_semiconductors_upper_and_lower_faces_from_the_field_in_its_middle_eV": [1.38, 1.22], "k_mesh": [4, 2, 1], "largest_force_eV_per_angstrom": 0.053, "relaxation_settled": true, "thickest_mixed_layer_angstrom": 0.9, "contact_atoms": 59, "contact_atoms_over_3.6_angstrom_from_the_semiconductors": 33, "structure_from_the_learned_potential": {"lattice_angstrom": [[7.707, 0.0, 0.0], [0.0, 11.561, 0.0], [0.641, -0.98, 36.148]], "species": ["Sn", "Sn", "Sn", "Sn", "Sn", "Sn", "Sn", "Sn", "Pd", "Pd", "Pd", "Pd", "Pd", "Pd", "Pd", "Pd", "Ga", "Ga", "Ga", "Ga", "Ga", "Ga", "P", "Pd", "P", "P", "P", "P", "P", "Ga", "Ga", "Ga", "Ga", "Ga", "Ga", "P", "P", "P", "P", "P", "P", "Ga", "Ga", "Ga", "Ga", "Ga", "Ga", "P", "P", "P", "P", "P", "P", "Ga", "Ga", "Ga", "Ga", "Ga", "Ga", "P", "P", "P", "P", "P", "P", "Ga", "Ga", "Ga", "Ga", "Ga", "Ga", "P", "P", "P", "P", "P", "P", "Ga", "Ga", "Ga", "Ga", "Ga", "Ga", "P", "P", "P", "P", "P", "P", "Ga", "Ga", "Ga", "Ga", "Ga", "Ga", "P", "P", "P", "P", "P", "P", "Ga", "Ga", "Ga", "Ga", "Ga", "Ga", "P", "P", "P", "P", "P", "P", "Ga", "Ga", "Ga", "Ga", "Ga", "Ga", "Sn", "Sn", "Ga", "Pd", "Pd", "Pd", "Pd", "Pd", "Pd", "Pd", "Pd", "Sn", "Sn", "Sn", "Sn", "Sn", "Sn", "Sn", "Sn", "Pd", "Pd", "Pd", "Pd", "Pd", "Pd", "Pd", "Pd", "Sn", "Sn", "Sn", "Sn", "Sn", "Sn", "Sn", "Sn", "Pd", "Pd", "Pd", "Pd", "Pd", "Pd", "Pd", "Pd"], "cartesian_positions_angstrom": [[1.578, 2.19, -15.485], [1.597, 8.001, -15.34], [5.449, 7.496, -15.317], [5.422, 1.685, -15.282], [3.725, 4.617, -14.449], [7.4, 10.779, -14.413], [3.704, 10.325, -14.307], [7.433, 5.104, -14.243], [1.834, 0.469, -13.387], [1.608, 3.521, -13.204], [1.935, 6.399, -13.188], [5.767, 9.031, -13.099], [5.74, 3.373, -12.989], [1.476, 9.192, -12.912], [5.296, 6.251, -12.913], [5.528, 0.437, -12.85], [7.526, 7.495, -11.936], [3.619, 7.9, -11.904], [3.548, 4.126, -11.655], [0.052, 0.032, -11.6], [3.405, 11.385, -11.537], [7.655, 3.815, -11.398], [4.748, 1.973, -11.132], [2.368, 2.002, -11.007], [0.05, 9.54, -10.387], [3.865, 5.964, -10.288], [7.686, 5.822, -10.212], [3.828, 9.566, -10.194], [0.144, 1.861, -10.092], [5.84, 9.618, -8.947], [5.784, 1.933, -8.937], [1.934, 5.827, -8.895], [1.883, 9.582, -8.871], [5.765, 5.819, -8.867], [1.93, 1.904, -8.59], [5.77, 0.0, -7.569], [5.757, 3.849, -7.547], [5.779, 7.734, -7.503], [1.957, 3.914, -7.462], [1.911, 7.698, -7.472], [1.946, 11.482, -7.436], [3.886, -0.015, -6.119], [3.877, 3.862, -6.111], [3.854, 7.716, -6.135], [-0.024, 0.004, -6.132], [-0.016, 3.855, -6.139], [-0.013, 7.706, -6.124], [3.854, 1.927, -4.769], [3.854, 5.781, -4.769], [3.854, 9.634, -4.769], [0.0, 1.927, -4.769], [0.0, 5.781, -4.769], [0.0, 9.634, -4.769], [5.781, 9.634, -3.406], [5.781, 1.927, -3.406], [5.781, 5.781, -3.406], [1.927, 9.634, -3.406], [1.927, 1.927, -3.406], [1.927, 5.781, -3.406], [5.781, 0.0, -2.044], [5.781, 3.854, -2.044], [5.781, 7.708, -2.044], [1.927, 0.0, -2.044], [1.927, 3.854, -2.044], [1.927, 7.708, -2.044], [0.0, 7.708, -0.681], [0.0, 0.0, -0.681], [0.0, 3.854, -0.681], [3.854, 7.708, -0.681], [3.854, 0.0, -0.681], [3.854, 3.854, -0.681], [0.0, 9.634, 0.681], [0.0, 1.927, 0.681], [0.0, 5.781, 0.681], [3.854, 9.634, 0.681], [3.854, 1.927, 0.681], [3.854, 5.781, 0.681], [1.927, 5.781, 2.044], [1.927, 9.634, 2.044], [1.927, 1.927, 2.044], [5.781, 5.781, 2.044], [5.781, 9.634, 2.044], [5.781, 1.927, 2.044], [1.927, 7.708, 3.406], [1.927, 0.0, 3.406], [1.927, 3.854, 3.406], [5.781, 7.708, 3.406], [5.781, 0.0, 3.406], [5.781, 3.854, 3.406], [3.854, 3.854, 4.769], [3.854, 7.708, 4.769], [3.854, 0.0, 4.769], [7.708, 3.854, 4.769], [7.708, 7.708, 4.769], [7.708, 0.0, 4.769], [3.861, 5.787, 6.096], [3.854, 9.634, 6.202], [3.856, 1.916, 6.106], [7.698, 5.791, 6.104], [7.705, 9.632, 6.203], [7.704, 1.919, 6.098], [1.932, 5.824, 7.412], [1.923, 1.892, 7.432], [5.786, 1.91, 7.445], [5.775, 5.788, 7.457], [1.927, 9.63, 7.603], [5.78, 9.63, 7.614], [1.93, 3.865, 8.707], [5.78, 3.844, 8.773], [1.933, 7.611, 8.937], [5.79, 0.094, 8.943], [1.907, 0.068, 8.958], [5.76, 7.625, 8.981], [0.076, 3.892, 10.101], [3.781, 3.927, 10.109], [0.02, 6.991, 10.257], [3.858, 0.685, 10.258], [3.811, 7.029, 10.338], [7.683, 0.652, 10.339], [1.958, 9.944, 11.514], [5.81, 9.3, 11.522], [5.803, 3.677, 11.92], [3.714, 2.382, 12.124], [0.182, 2.363, 12.145], [3.984, 5.341, 12.193], [7.63, 5.321, 12.178], [4.135, 11.122, 12.515], [0.3, 8.118, 12.517], [7.493, 11.069, 12.697], [3.629, 8.168, 12.703], [1.97, 0.885, 13.665], [5.826, 6.835, 13.656], [5.786, 1.271, 13.718], [1.942, 6.344, 13.688], [0.13, 9.349, 14.864], [0.154, 3.659, 14.588], [3.974, 9.909, 14.867], [3.941, 4.026, 14.622], [6.203, 11.149, 15.877], [6.136, 5.306, 15.854], [2.276, 2.376, 15.923], [2.341, 8.073, 15.801], [5.633, 8.202, 16.15], [5.63, 2.488, 16.147], [1.766, 11.061, 16.154], [1.778, 5.191, 16.163], [3.983, 0.675, 17.216], [3.975, 6.411, 17.197], [0.107, 1.305, 17.236], [0.127, 6.973, 17.188], [2.237, 9.33, 18.248], [2.235, 3.575, 18.357], [6.058, 9.914, 18.292], [6.11, 4.158, 18.3], [0.553, 11.12, 19.309], [0.564, 5.356, 19.435], [4.479, 2.331, 19.312], [4.414, 8.106, 19.351], [0.058, 8.209, 19.574], [0.004, 2.463, 19.705], [3.906, 10.987, 19.681], [3.919, 5.28, 19.651]]}, "structure_relaxed_in_r2scan": {"lattice_angstrom": [[7.707, 0.0, 0.0], [0.0, 11.561, 0.0], [0.645, -1.013, 36.102]], "species": ["Sn", "Sn", "Sn", "Sn", "Sn", "Sn", "Sn", "Sn", "Pd", "Pd", "Pd", "Pd", "Pd", "Pd", "Pd", "Pd", "Ga", "Ga", "Ga", "Ga", "Ga", "Ga", "P", "Pd", "P", "P", "P", "P", "P", "Ga", "Ga", "Ga", "Ga", "Ga", "Ga", "P", "P", "P", "P", "P", "P", "Ga", "Ga", "Ga", "Ga", "Ga", "Ga", "P", "P", "P", "P", "P", "P", "Ga", "Ga", "Ga", "Ga", "Ga", "Ga", "P", "P", "P", "P", "P", "P", "Ga", "Ga", "Ga", "Ga", "Ga", "Ga", "P", "P", "P", "P", "P", "P", "Ga", "Ga", "Ga", "Ga", "Ga", "Ga", "P", "P", "P", "P", "P", "P", "Ga", "Ga", "Ga", "Ga", "Ga", "Ga", "P", "P", "P", "P", "P", "P", "Ga", "Ga", "Ga", "Ga", "Ga", "Ga", "P", "P", "P", "P", "P", "P", "Ga", "Ga", "Ga", "Ga", "Ga", "Ga", "Sn", "Sn", "Ga", "Pd", "Pd", "Pd", "Pd", "Pd", "Pd", "Pd", "Pd", "Sn", "Sn", "Sn", "Sn", "Sn", "Sn", "Sn", "Sn", "Pd", "Pd", "Pd", "Pd", "Pd", "Pd", "Pd", "Pd", "Sn", "Sn", "Sn", "Sn", "Sn", "Sn", "Sn", "Sn", "Pd", "Pd", "Pd", "Pd", "Pd", "Pd", "Pd", "Pd"], "cartesian_positions_angstrom": [[1.55, 2.225, -15.429], [1.553, 8.034, -15.348], [5.414, 7.508, -15.296], [5.416, 1.701, -15.276], [3.726, 4.641, -14.429], [7.376, 10.805, -14.389], [3.71, 10.348, -14.278], [7.43, 5.112, -14.214], [1.818, 0.447, -13.388], [1.63, 3.583, -13.18], [1.951, 6.443, -13.235], [5.77, 9.036, -13.102], [5.725, 3.396, -12.971], [1.461, 9.194, -12.911], [5.284, 6.288, -12.882], [5.506, 0.431, -12.842], [7.545, 7.455, -11.952], [3.607, 7.943, -11.924], [3.583, 4.154, -11.655], [0.01, -0.031, -11.608], [3.422, 11.421, -11.515], [7.671, 3.778, -11.396], [4.761, 1.988, -11.123], [2.377, 2.039, -11.033], [0.036, 9.504, -10.376], [3.884, 5.995, -10.292], [7.686, 5.798, -10.216], [3.806, 9.573, -10.197], [0.143, 1.812, -10.123], [5.822, 9.616, -8.956], [5.796, 1.942, -8.952], [1.942, 5.819, -8.914], [1.87, 9.574, -8.867], [5.768, 5.822, -8.87], [1.96, 1.877, -8.636], [5.773, 0.001, -7.576], [5.766, 3.856, -7.55], [5.783, 7.736, -7.501], [1.96, 3.898, -7.485], [1.916, 7.687, -7.473], [1.94, 11.475, -7.44], [3.887, -0.017, -6.128], [3.876, 3.858, -6.124], [3.858, 7.714, -6.138], [-0.028, 0.002, -6.14], [-0.009, 3.855, -6.151], [-0.012, 7.705, -6.128], [3.854, 1.927, -4.769], [3.854, 5.781, -4.769], [3.854, 9.634, -4.769], [0.0, 1.927, -4.769], [0.0, 5.781, -4.769], [0.0, 9.634, -4.769], [5.781, 9.634, -3.406], [5.781, 1.927, -3.406], [5.781, 5.781, -3.406], [1.927, 9.634, -3.406], [1.927, 1.927, -3.406], [1.927, 5.781, -3.406], [5.781, 0.0, -2.044], [5.781, 3.854, -2.044], [5.781, 7.708, -2.044], [1.927, 0.0, -2.044], [1.927, 3.854, -2.044], [1.927, 7.708, -2.044], [0.0, 7.708, -0.681], [0.0, 0.0, -0.681], [0.0, 3.854, -0.681], [3.854, 7.708, -0.681], [3.854, 0.0, -0.681], [3.854, 3.854, -0.681], [0.0, 9.634, 0.681], [0.0, 1.927, 0.681], [0.0, 5.781, 0.681], [3.854, 9.634, 0.681], [3.854, 1.927, 0.681], [3.854, 5.781, 0.681], [1.927, 5.781, 2.044], [1.927, 9.634, 2.044], [1.927, 1.927, 2.044], [5.781, 5.781, 2.044], [5.781, 9.634, 2.044], [5.781, 1.927, 2.044], [1.927, 7.708, 3.406], [1.927, 0.0, 3.406], [1.927, 3.854, 3.406], [5.781, 7.708, 3.406], [5.781, 0.0, 3.406], [5.781, 3.854, 3.406], [3.854, 3.854, 4.769], [3.854, 7.708, 4.769], [3.854, 0.0, 4.769], [7.708, 3.854, 4.769], [7.708, 7.708, 4.769], [7.708, 0.0, 4.769], [3.862, 5.786, 6.093], [3.853, 9.635, 6.204], [3.86, 1.919, 6.107], [7.697, 5.79, 6.102], [7.704, 9.633, 6.203], [7.706, 1.924, 6.097], [1.932, 5.821, 7.414], [1.922, 1.902, 7.436], [5.792, 1.914, 7.453], [5.772, 5.784, 7.456], [1.924, 9.634, 7.615], [5.779, 9.637, 7.622], [1.937, 3.868, 8.718], [5.784, 3.853, 8.772], [1.932, 7.606, 8.949], [5.792, 0.1, 8.964], [1.912, 0.08, 8.968], [5.759, 7.623, 8.975], [0.078, 3.868, 10.114], [3.789, 3.88, 10.131], [0.009, 6.985, 10.27], [3.861, 0.712, 10.276], [3.82, 7.006, 10.34], [7.691, 0.672, 10.35], [1.993, 9.968, 11.567], [5.844, 9.307, 11.58], [5.818, 3.64, 11.91], [3.732, 2.362, 12.161], [0.204, 2.363, 12.17], [4.066, 5.351, 12.202], [7.586, 5.342, 12.195], [4.189, 11.109, 12.552], [0.362, 8.142, 12.537], [7.506, 11.088, 12.723], [3.628, 8.161, 12.708], [1.993, 0.9, 13.69], [5.846, 6.846, 13.673], [5.801, 1.314, 13.728], [1.962, 6.274, 13.627], [0.128, 9.363, 14.879], [0.174, 3.668, 14.605], [3.958, 9.876, 14.89], [3.961, 4.012, 14.634], [6.159, 11.145, 15.843], [6.131, 5.289, 15.861], [2.26, 2.397, 15.943], [2.292, 8.046, 15.768], [5.678, 8.183, 16.147], [5.663, 2.489, 16.171], [1.787, 11.071, 16.14], [1.848, 5.193, 16.14], [3.979, 0.692, 17.219], [3.991, 6.425, 17.194], [0.104, 1.276, 17.231], [0.148, 6.942, 17.192], [2.204, 9.318, 18.224], [2.192, 3.586, 18.358], [6.033, 9.913, 18.28], [6.063, 4.157, 18.308], [0.52, 11.108, 19.314], [0.497, 5.336, 19.458], [4.428, 2.337, 19.33], [4.374, 8.122, 19.36], [0.022, 8.203, 19.569], [-0.015, 2.455, 19.668], [3.891, 10.998, 19.666], [3.9, 5.279, 19.638]]}}, {"contact_face": "(010)", "contact_strains_percent": [-0.7, -5.6], "area_angstrom2": 74.3, "formula": "Ga40P40Pd30Sn28", "electron_barrier_eV": 1.16, "hole_barrier_eV": 1.08, "interface_energy_J_per_m2": 1.14, "k_mesh": [4, 4, 1], "largest_force_eV_per_angstrom": 0.06, "relaxation_settled": true, "thickest_mixed_layer_angstrom": 0.0, "contact_atoms": 58, "contact_atoms_over_3.6_angstrom_from_the_semiconductors": 40, "structure_from_the_learned_potential": {"lattice_angstrom": [[3.854, 7.707, 0.0], [-7.707, 3.854, 0.0], [4.095, 2.169, 36.843]], "species": ["Sn", "Pd", "Sn", "Sn", "Pd", "Sn", "Pd", "Pd", "Sn", "Pd", "Sn", "Pd", "Pd", "Sn", "Pd", "Sn", "P", "P", "P", "P", "P", "Ga", "Ga", "Ga", "Ga", "Ga", "P", "P", "P", "P", "P", "Ga", "Ga", "Ga", "Ga", "Ga", "P", "P", "P", "P", "P", "Ga", "Ga", "Ga", "Ga", "Ga", "P", "P", "P", "P", "P", "Ga", "Ga", "Ga", "Ga", "Ga", "P", "P", "P", "P", "P", "Ga", "Ga", "Ga", "Ga", "Ga", "P", "P", "P", "P", "P", "Ga", "Ga", "Ga", "Ga", "Ga", "P", "P", "P", "P", "P", "Ga", "Ga", "Ga", "Ga", "Ga", "P", "P", "P", "P", "P", "Ga", "Ga", "Ga", "Ga", "Ga", "Pd", "Pd", "Pd", "Pd", "Sn", "Sn", "Pd", "Pd", "Sn", "Sn", "Sn", "Pd", "Sn", "Sn", "Pd", "Pd", "Sn", "Pd", "Sn", "Sn", "Sn", "Sn", "Pd", "Pd", "Pd", "Pd", "Pd", "Pd", "Pd", "Pd", "Sn", "Sn", "Sn", "Sn", "Sn", "Sn", "Sn", "Sn", "Pd", "Pd", "Pd", "Pd"], "cartesian_positions_angstrom": [[-1.692, 3.385, -14.206], [-0.301, 5.666, -14.264], [-3.482, 9.139, -14.114], [-0.058, 8.506, -14.162], [-3.474, 5.604, -14.164], [-5.923, 6.603, -13.963], [2.392, 7.44, -14.024], [-6.065, 3.842, -13.932], [-1.747, 6.647, -12.288], [-0.039, 3.579, -12.149], [1.497, 5.67, -12.215], [-1.568, 9.366, -12.046], [-2.443, 1.856, -12.092], [-4.055, 4.008, -12.068], [-4.14, 7.732, -11.864], [-7.673, 4.03, -11.787], [-3.875, 9.566, -10.306], [-3.922, 5.864, -10.29], [0.013, 2.18, -10.258], [0.036, 8.792, -10.198], [0.033, 6.518, -10.061], [-1.886, 1.845, -8.903], [-1.93, 9.514, -8.906], [-5.796, 5.796, -8.873], [-2.012, 5.819, -8.859], [2.011, 5.867, -8.761], [-5.749, 3.81, -7.576], [-1.946, 3.835, -7.584], [1.898, 3.871, -7.504], [-1.98, 7.686, -7.432], [1.995, 7.746, -7.397], [-0.0, 7.709, -6.115], [-3.848, 3.854, -6.16], [-3.903, 7.713, -6.1], [0.083, -0.005, -6.108], [-0.033, 3.853, -6.151], [-3.854, 1.927, -4.769], [-3.854, 5.781, -4.769], [-3.854, 9.634, -4.769], [0.0, 1.927, -4.769], [0.0, 5.781, -4.769], [1.927, 5.781, -3.406], [-1.927, 1.927, -3.406], [-1.927, 5.781, -3.406], [-1.927, 9.634, -3.406], [-5.781, 5.781, -3.406], [1.927, 7.708, -2.044], [-1.927, 3.854, -2.044], [-1.927, 7.708, -2.044], [-5.781, 3.854, -2.044], [1.927, 3.854, -2.044], [-3.854, 7.708, -0.681], [0.0, 0.0, -0.681], [0.0, 3.854, -0.681], [0.0, 7.708, -0.681], [-3.854, 3.854, -0.681], [-3.854, 9.634, 0.681], [0.0, 1.927, 0.681], [0.0, 5.781, 0.681], [0.0, 9.634, 0.681], [-3.854, 5.781, 0.681], [-1.927, 5.781, 2.044], [-1.927, 9.634, 2.044], [-5.781, 5.781, 2.044], [1.927, 5.781, 2.044], [-1.927, 1.927, 2.044], [-1.927, 7.708, 3.406], [-5.781, 3.854, 3.406], [1.927, 3.854, 3.406], [1.927, 7.708, 3.406], [-1.927, 3.854, 3.406], [0.0, 3.854, 4.769], [0.0, 7.708, 4.769], [-3.854, 3.854, 4.769], [-3.854, 7.708, 4.769], [-3.854, 11.561, 4.769], [-0.029, 5.777, 6.115], [0.026, 9.637, 6.136], [-3.843, 5.771, 6.152], [-3.877, 9.642, 6.135], [0.019, 1.924, 6.135], [-1.92, 9.673, 7.45], [1.87, 5.83, 7.464], [-1.89, 1.866, 7.498], [-5.762, 5.768, 7.505], [-1.919, 5.749, 7.518], [-1.92, 7.75, 8.848], [1.902, 3.896, 8.859], [-1.827, 3.781, 8.912], [1.855, 7.678, 8.906], [-5.802, 3.848, 8.916], [-3.857, 8.267, 10.112], [-3.939, 11.123, 10.263], [-0.076, 8.128, 10.288], [-3.781, 3.587, 10.312], [0.085, 3.555, 10.4], [-2.272, 5.772, 10.46], [-5.351, 5.815, 10.536], [-3.953, 2.032, 12.24], [-3.466, 9.549, 12.242], [-0.103, 6.181, 12.284], [-1.429, 1.08, 12.324], [1.594, 3.993, 12.474], [-1.4, 3.812, 12.454], [-3.625, 6.748, 12.514], [-5.805, 4.071, 12.528], [-1.799, 8.758, 14.31], [0.692, 7.745, 14.363], [2.475, 5.604, 14.407], [-3.29, 3.591, 14.424], [-1.949, 5.952, 14.453], [-0.038, 0.186, 14.493], [0.131, 2.957, 14.487], [-5.126, 5.729, 14.567], [-0.07, 6.127, 16.465], [-5.872, 4.131, 16.57], [-3.499, 6.78, 16.52], [-1.626, 1.003, 16.522], [1.748, 4.013, 16.502], [-4.08, 2.036, 16.508], [-1.427, 3.798, 16.521], [-3.326, 9.525, 16.485], [-5.108, 5.777, 18.583], [0.661, 7.656, 18.585], [-1.965, 5.954, 18.586], [-0.048, 0.188, 18.585], [-3.308, 3.649, 18.57], [2.506, 5.569, 18.583], [0.138, 2.975, 18.562], [-1.786, 8.724, 18.587], [-0.13, 6.112, 20.684], [-5.83, 4.202, 20.657], [-3.488, 6.766, 20.714], [-1.629, 1.031, 20.6], [1.737, 3.951, 20.612], [-4.08, 2.069, 20.64], [-1.426, 3.8, 20.66], [-3.302, 9.55, 20.655]]}, "structure_relaxed_in_r2scan": {"lattice_angstrom": [[3.854, 7.707, 0.0], [-7.707, 3.854, 0.0], [4.082, 2.161, 36.782]], "species": ["Sn", "Pd", "Sn", "Sn", "Pd", "Sn", "Pd", "Pd", "Sn", "Pd", "Sn", "Pd", "Pd", "Sn", "Pd", "Sn", "P", "P", "P", "P", "P", "Ga", "Ga", "Ga", "Ga", "Ga", "P", "P", "P", "P", "P", "Ga", "Ga", "Ga", "Ga", "Ga", "P", "P", "P", "P", "P", "Ga", "Ga", "Ga", "Ga", "Ga", "P", "P", "P", "P", "P", "Ga", "Ga", "Ga", "Ga", "Ga", "P", "P", "P", "P", "P", "Ga", "Ga", "Ga", "Ga", "Ga", "P", "P", "P", "P", "P", "Ga", "Ga", "Ga", "Ga", "Ga", "P", "P", "P", "P", "P", "Ga", "Ga", "Ga", "Ga", "Ga", "P", "P", "P", "P", "P", "Ga", "Ga", "Ga", "Ga", "Ga", "Pd", "Pd", "Pd", "Pd", "Sn", "Sn", "Pd", "Pd", "Sn", "Sn", "Sn", "Pd", "Sn", "Sn", "Pd", "Pd", "Sn", "Pd", "Sn", "Sn", "Sn", "Sn", "Pd", "Pd", "Pd", "Pd", "Pd", "Pd", "Pd", "Pd", "Sn", "Sn", "Sn", "Sn", "Sn", "Sn", "Sn", "Sn", "Pd", "Pd", "Pd", "Pd"], "cartesian_positions_angstrom": [[-1.722, 3.426, -14.199], [-0.246, 5.665, -14.312], [-3.459, 9.114, -14.128], [0.006, 8.473, -14.208], [-3.498, 5.622, -14.186], [-5.97, 6.594, -14.002], [2.42, 7.391, -14.051], [-6.103, 3.851, -13.958], [-1.678, 6.595, -12.33], [-0.089, 3.585, -12.136], [1.54, 5.598, -12.251], [-1.498, 9.327, -12.139], [-2.424, 1.849, -12.077], [-4.083, 4.002, -12.108], [-4.022, 7.74, -11.834], [-7.7, 4.03, -11.79], [-3.868, 9.584, -10.275], [-3.909, 5.855, -10.296], [-0.004, 2.193, -10.252], [0.02, 8.809, -10.188], [0.026, 6.566, -10.079], [-1.902, 1.863, -8.895], [-1.929, 9.527, -8.884], [-5.798, 5.807, -8.888], [-1.993, 5.816, -8.868], [1.996, 5.871, -8.784], [-5.755, 3.824, -7.569], [-1.948, 3.841, -7.569], [1.895, 3.877, -7.508], [-1.983, 7.684, -7.428], [1.983, 7.746, -7.401], [-0.005, 7.707, -6.119], [-3.852, 3.856, -6.161], [-3.91, 7.712, -6.108], [0.071, -0.004, -6.117], [-0.031, 3.852, -6.152], [-3.854, 1.927, -4.769], [-3.854, 5.781, -4.769], [-3.854, 9.634, -4.769], [0.0, 1.927, -4.769], [0.0, 5.781, -4.769], [1.927, 5.781, -3.406], [-1.927, 1.927, -3.406], [-1.927, 5.781, -3.406], [-1.927, 9.634, -3.406], [-5.781, 5.781, -3.406], [1.927, 7.708, -2.044], [-1.927, 3.854, -2.044], [-1.927, 7.708, -2.044], [-5.781, 3.854, -2.044], [1.927, 3.854, -2.044], [-3.854, 7.708, -0.681], [0.0, 0.0, -0.681], [0.0, 3.854, -0.681], [0.0, 7.708, -0.681], [-3.854, 3.854, -0.681], [-3.854, 9.634, 0.681], [0.0, 1.927, 0.681], [0.0, 5.781, 0.681], [0.0, 9.634, 0.681], [-3.854, 5.781, 0.681], [-1.927, 5.781, 2.044], [-1.927, 9.634, 2.044], [-5.781, 5.781, 2.044], [1.927, 5.781, 2.044], [-1.927, 1.927, 2.044], [-1.927, 7.708, 3.406], [-5.781, 3.854, 3.406], [1.927, 3.854, 3.406], [1.927, 7.708, 3.406], [-1.927, 3.854, 3.406], [0.0, 3.854, 4.769], [0.0, 7.708, 4.769], [-3.854, 3.854, 4.769], [-3.854, 7.708, 4.769], [-3.854, 11.561, 4.769], [-0.023, 5.779, 6.122], [0.036, 9.642, 6.132], [-3.825, 5.773, 6.158], [-3.876, 9.643, 6.133], [0.025, 1.929, 6.141], [-1.914, 9.667, 7.441], [1.875, 5.83, 7.484], [-1.889, 1.884, 7.519], [-5.749, 5.781, 7.511], [-1.903, 5.767, 7.551], [-1.893, 7.776, 8.851], [1.926, 3.889, 8.879], [-1.802, 3.807, 8.957], [1.873, 7.691, 8.923], [-5.78, 3.846, 8.9], [-3.821, 8.272, 10.121], [-3.891, 11.122, 10.236], [-0.06, 8.118, 10.321], [-3.796, 3.57, 10.313], [0.111, 3.424, 10.414], [-2.366, 5.725, 10.516], [-5.391, 5.797, 10.588], [-3.926, 2.054, 12.272], [-3.544, 9.579, 12.251], [-0.156, 6.172, 12.295], [-1.435, 1.064, 12.367], [1.552, 4.005, 12.475], [-1.384, 3.786, 12.467], [-3.658, 6.78, 12.546], [-5.813, 4.04, 12.558], [-1.809, 8.762, 14.286], [0.664, 7.72, 14.379], [2.437, 5.617, 14.41], [-3.271, 3.604, 14.435], [-1.955, 5.97, 14.461], [-0.034, 0.184, 14.531], [0.13, 2.944, 14.511], [-5.122, 5.711, 14.565], [-0.081, 6.118, 16.466], [-5.875, 4.119, 16.553], [-3.512, 6.775, 16.516], [-1.645, 1.022, 16.498], [1.742, 4.018, 16.481], [-4.107, 2.037, 16.489], [-1.446, 3.798, 16.507], [-3.33, 9.501, 16.456], [-5.108, 5.757, 18.547], [0.666, 7.654, 18.555], [-1.974, 5.955, 18.561], [-0.06, 0.22, 18.535], [-3.301, 3.638, 18.544], [2.501, 5.591, 18.522], [0.132, 2.98, 18.531], [-1.796, 8.71, 18.548], [-0.141, 6.113, 20.625], [-5.821, 4.167, 20.581], [-3.519, 6.778, 20.655], [-1.636, 1.032, 20.554], [1.72, 4.0, 20.538], [-4.095, 2.055, 20.586], [-1.417, 3.79, 20.624], [-3.334, 9.542, 20.577]]}}, {"contact_face": "(001)", "contact_strains_percent": [-1.9, -5.8], "area_angstrom2": 89.1, "formula": "Ga58P54Pd40Sn35", "electron_barrier_eV": 1.43, "hole_barrier_eV": 0.81, "interface_energy_J_per_m2": 0.9, "rough_electron_barriers_at_the_semiconductors_upper_and_lower_faces_from_the_field_in_its_middle_eV": [1.33, 1.52], "k_mesh": [4, 2, 1], "largest_force_eV_per_angstrom": 0.045, "relaxation_settled": true, "thickest_mixed_layer_angstrom": 0.2, "contact_atoms": 75, "contact_atoms_over_3.6_angstrom_from_the_semiconductors": 50, "structure_from_the_learned_potential": {"lattice_angstrom": [[7.707, 0.0, 0.0], [0.0, 11.561, 0.0], [1.904, 4.641, 41.744]], "species": ["Sn", "Sn", "Sn", "Sn", "Sn", "Sn", "Sn", "Sn", "Pd", "Pd", "Pd", "Pd", "Pd", "Pd", "Pd", "Pd", "Ga", "Ga", "Ga", "Ga", "P", "P", "P", "P", "P", "P", "Ga", "Ga", "Ga", "Ga", "Ga", "Ga", "P", "P", "P", "P", "P", "P", "Ga", "Ga", "Ga", "Ga", "Ga", "Ga", "P", "P", "P", "P", "P", "P", "Ga", "Ga", "Ga", "Ga", "Ga", "Ga", "P", "P", "P", "P", "P", "P", "Ga", "Ga", "Ga", "Ga", "Ga", "Ga", "P", "P", "P", "P", "P", "P", "Ga", "Ga", "Ga", "Ga", "Ga", "Ga", "P", "P", "P", "P", "P", "P", "Ga", "Ga", "Ga", "Ga", "Ga", "Ga", "P", "P", "P", "P", "P", "P", "Ga", "Ga", "Ga", "Ga", "Ga", "Ga", "P", "P", "P", "P", "P", "P", "Ga", "Ga", "Ga", "Ga", "Ga", "Ga", "P", "P", "P", "P", "P", "P", "Ga", "Ga", "Ga", "Ga", "Ga", "Ga", "Sn", "Sn", "Sn", "Pd", "Pd", "Pd", "Pd", "Pd", "Pd", "Pd", "Pd", "Sn", "Sn", "Sn", "Sn", "Sn", "Sn", "Sn", "Sn", "Pd", "Pd", "Pd", "Pd", "Pd", "Pd", "Pd", "Pd", "Sn", "Sn", "Sn", "Sn", "Sn", "Sn", "Sn", "Sn", "Pd", "Pd", "Pd", "Pd", "Pd", "Pd", "Pd", "Pd", "Sn", "Sn", "Sn", "Sn", "Sn", "Sn", "Sn", "Sn", "Pd", "Pd", "Pd", "Pd", "Pd", "Pd", "Pd", "Pd"], "cartesian_positions_angstrom": [[3.828, 8.15, -14.888], [7.592, 7.675, -14.764], [3.839, 2.194, -14.615], [7.631, 1.869, -14.605], [5.816, 4.538, -13.632], [1.823, 4.412, -13.497], [1.822, 10.49, -13.551], [5.796, 10.507, -13.675], [7.746, 6.206, -12.505], [3.725, 6.224, -12.858], [5.757, 1.475, -12.715], [1.877, 1.503, -12.72], [3.907, 9.105, -12.41], [7.55, 8.982, -12.368], [7.589, 3.548, -11.79], [3.909, 3.578, -11.929], [5.656, 7.416, -11.788], [1.931, 7.704, -11.893], [3.842, 0.089, -11.537], [7.654, 0.176, -11.509], [7.729, 5.37, -10.317], [3.894, 5.5, -10.509], [3.849, 2.027, -10.213], [-0.012, 2.034, -10.088], [3.846, 9.726, -10.134], [-0.016, 9.797, -10.159], [5.782, 5.701, -8.994], [1.987, 5.718, -9.015], [5.743, 1.936, -8.791], [1.95, 1.95, -8.801], [5.78, 9.668, -8.814], [1.908, 9.672, -8.829], [5.767, 3.877, -7.474], [1.956, 3.89, -7.482], [1.931, 7.658, -7.581], [5.785, 7.65, -7.574], [5.769, 0.01, -7.434], [1.929, 0.016, -7.447], [3.846, 0.003, -6.099], [3.857, 3.863, -6.11], [3.855, 7.692, -6.174], [-0.002, 0.008, -6.107], [0.008, 3.866, -6.136], [0.004, 7.686, -6.174], [3.854, 1.927, -4.769], [3.854, 5.781, -4.769], [3.854, 9.634, -4.769], [0.0, 1.927, -4.769], [0.0, 5.781, -4.769], [0.0, 9.634, -4.769], [5.781, 9.634, -3.406], [5.781, 1.927, -3.406], [5.781, 5.781, -3.406], [1.927, 9.634, -3.406], [1.927, 1.927, -3.406], [1.927, 5.781, -3.406], [5.781, 0.0, -2.044], [5.781, 3.854, -2.044], [5.781, 7.708, -2.044], [1.927, 0.0, -2.044], [1.927, 3.854, -2.044], [1.927, 7.708, -2.044], [0.0, 7.708, -0.681], [0.0, 0.0, -0.681], [0.0, 3.854, -0.681], [3.854, 7.708, -0.681], [3.854, 0.0, -0.681], [3.854, 3.854, -0.681], [0.0, 9.634, 0.681], [0.0, 1.927, 0.681], [0.0, 5.781, 0.681], [3.854, 9.634, 0.681], [3.854, 1.927, 0.681], [3.854, 5.781, 0.681], [1.927, 5.781, 2.044], [1.927, 9.634, 2.044], [1.927, 1.927, 2.044], [5.781, 5.781, 2.044], [5.781, 9.634, 2.044], [5.781, 1.927, 2.044], [1.927, 7.708, 3.406], [1.927, 0.0, 3.406], [1.927, 3.854, 3.406], [5.781, 7.708, 3.406], [5.781, 0.0, 3.406], [5.781, 3.854, 3.406], [3.854, 3.854, 4.769], [3.854, 7.708, 4.769], [3.854, 0.0, 4.769], [7.708, 3.854, 4.769], [7.708, 7.708, 4.769], [7.708, 0.0, 4.769], [3.848, 5.759, 6.135], [3.844, 9.638, 6.122], [3.84, 1.942, 6.138], [7.713, 5.762, 6.138], [7.714, 9.636, 6.119], [7.716, 1.941, 6.136], [5.782, 9.629, 7.46], [1.922, 9.65, 7.494], [5.78, 1.971, 7.478], [5.779, 5.742, 7.491], [1.931, 5.744, 7.517], [1.922, 1.943, 7.529], [5.781, 7.685, 8.786], [1.933, 7.7, 8.813], [5.778, 0.029, 8.772], [1.92, 0.015, 8.881], [5.779, 3.846, 8.938], [1.908, 3.839, 8.968], [-0.004, 7.655, 10.13], [3.867, 7.709, 10.148], [7.638, 0.045, 10.183], [3.912, 0.041, 10.172], [3.857, 3.851, 10.331], [7.682, 3.85, 10.372], [7.593, 9.595, 11.425], [4.083, 9.637, 11.466], [3.835, 5.869, 11.623], [7.677, 5.872, 11.66], [3.876, 1.852, 11.7], [7.641, 1.854, 11.761], [1.972, 10.05, 12.316], [1.912, 6.287, 13.008], [5.729, 6.278, 13.035], [1.942, 1.166, 12.939], [5.696, 1.159, 13.165], [4.038, 9.545, 13.916], [7.499, 9.254, 13.997], [7.659, 3.319, 14.315], [3.866, 3.898, 14.185], [2.111, 8.029, 14.781], [1.885, 10.905, 14.732], [5.791, 10.992, 14.992], [1.685, 5.12, 15.267], [5.483, 7.903, 15.01], [5.974, 5.132, 15.248], [2.162, 2.164, 15.289], [5.523, 2.235, 15.603], [7.708, 6.844, 16.346], [3.746, 6.411, 16.441], [0.056, 0.739, 16.347], [3.754, 0.4, 16.48], [5.704, 4.052, 17.671], [5.725, 9.652, 17.393], [1.929, 3.563, 17.563], [1.928, 9.388, 17.232], [7.426, 2.25, 18.653], [7.537, 8.12, 18.684], [4.045, 2.166, 18.54], [3.96, 8.02, 18.581], [7.888, 10.916, 18.686], [7.937, 5.223, 18.736], [3.55, 10.828, 18.973], [3.578, 5.128, 19.068], [5.75, 0.584, 19.944], [5.779, 6.528, 19.917], [1.843, 1.075, 19.957], [1.866, 6.958, 20.01], [7.675, 3.757, 20.99], [7.685, 9.568, 21.031], [3.808, 3.276, 21.055], [3.819, 9.12, 21.096], [5.51, 5.052, 22.137], [5.527, 10.816, 22.283], [2.11, 5.141, 21.978], [2.111, 10.916, 22.07], [5.968, 2.15, 22.298], [5.957, 7.952, 22.312], [1.668, 2.242, 22.511], [1.68, 8.049, 22.575], [7.66, 0.413, 23.461], [7.646, 6.228, 23.432], [3.817, 0.818, 23.544], [3.822, 6.596, 23.51], [5.671, 3.667, 24.538], [5.652, 9.342, 24.626], [1.894, 4.089, 24.521], [1.903, 9.833, 24.647], [7.862, 2.256, 25.408], [7.858, 8.01, 25.538], [3.523, 2.312, 25.665], [3.542, 8.028, 25.726], [7.38, 10.883, 26.004], [7.463, 5.15, 25.937], [3.993, 10.892, 26.144], [3.955, 5.18, 25.991]]}, "structure_relaxed_in_r2scan": {"lattice_angstrom": [[7.707, 0.0, 0.0], [0.0, 11.561, 0.0], [1.949, 4.7, 41.809]], "species": ["Sn", "Sn", "Sn", "Sn", "Sn", "Sn", "Sn", "Sn", "Pd", "Pd", "Pd", "Pd", "Pd", "Pd", "Pd", "Pd", "Ga", "Ga", "Ga", "Ga", "P", "P", "P", "P", "P", "P", "Ga", "Ga", "Ga", "Ga", "Ga", "Ga", "P", "P", "P", "P", "P", "P", "Ga", "Ga", "Ga", "Ga", "Ga", "Ga", "P", "P", "P", "P", "P", "P", "Ga", "Ga", "Ga", "Ga", "Ga", "Ga", "P", "P", "P", "P", "P", "P", "Ga", "Ga", "Ga", "Ga", "Ga", "Ga", "P", "P", "P", "P", "P", "P", "Ga", "Ga", "Ga", "Ga", "Ga", "Ga", "P", "P", "P", "P", "P", "P", "Ga", "Ga", "Ga", "Ga", "Ga", "Ga", "P", "P", "P", "P", "P", "P", "Ga", "Ga", "Ga", "Ga", "Ga", "Ga", "P", "P", "P", "P", "P", "P", "Ga", "Ga", "Ga", "Ga", "Ga", "Ga", "P", "P", "P", "P", "P", "P", "Ga", "Ga", "Ga", "Ga", "Ga", "Ga", "Sn", "Sn", "Sn", "Pd", "Pd", "Pd", "Pd", "Pd", "Pd", "Pd", "Pd", "Sn", "Sn", "Sn", "Sn", "Sn", "Sn", "Sn", "Sn", "Pd", "Pd", "Pd", "Pd", "Pd", "Pd", "Pd", "Pd", "Sn", "Sn", "Sn", "Sn", "Sn", "Sn", "Sn", "Sn", "Pd", "Pd", "Pd", "Pd", "Pd", "Pd", "Pd", "Pd", "Sn", "Sn", "Sn", "Sn", "Sn", "Sn", "Sn", "Sn", "Pd", "Pd", "Pd", "Pd", "Pd", "Pd", "Pd", "Pd"], "cartesian_positions_angstrom": [[3.82, 8.026, -14.908], [7.593, 7.624, -14.808], [3.84, 2.036, -14.747], [7.617, 1.802, -14.746], [5.787, 4.442, -13.651], [1.837, 4.264, -13.517], [1.844, 10.478, -13.608], [5.769, 10.532, -13.738], [7.831, 6.163, -12.569], [3.658, 6.153, -12.786], [5.775, 1.483, -12.759], [1.86, 1.479, -12.775], [3.979, 9.032, -12.436], [7.481, 8.97, -12.423], [7.573, 3.554, -11.779], [3.902, 3.553, -11.871], [5.698, 7.308, -11.908], [1.904, 7.801, -12.003], [3.835, 0.17, -11.543], [7.649, 0.221, -11.471], [7.726, 5.377, -10.34], [3.879, 5.431, -10.476], [3.855, 2.022, -10.131], [-0.008, 2.052, -10.046], [3.846, 9.803, -10.178], [-0.019, 9.817, -10.194], [5.779, 5.703, -8.999], [1.97, 5.699, -9.005], [5.753, 1.952, -8.755], [1.947, 1.964, -8.767], [5.774, 9.693, -8.854], [1.912, 9.695, -8.87], [5.77, 3.896, -7.46], [1.949, 3.899, -7.457], [1.928, 7.672, -7.61], [5.778, 7.672, -7.601], [5.773, 0.01, -7.435], [1.924, 0.013, -7.45], [3.846, 0.002, -6.104], [3.858, 3.865, -6.103], [3.851, 7.694, -6.191], [-0.001, 0.005, -6.107], [0.005, 3.868, -6.124], [0.002, 7.689, -6.193], [3.854, 1.927, -4.769], [3.854, 5.781, -4.769], [3.854, 9.634, -4.769], [0.0, 1.927, -4.769], [0.0, 5.781, -4.769], [0.0, 9.634, -4.769], [5.781, 9.634, -3.406], [5.781, 1.927, -3.406], [5.781, 5.781, -3.406], [1.927, 9.634, -3.406], [1.927, 1.927, -3.406], [1.927, 5.781, -3.406], [5.781, 0.0, -2.044], [5.781, 3.854, -2.044], [5.781, 7.708, -2.044], [1.927, 0.0, -2.044], [1.927, 3.854, -2.044], [1.927, 7.708, -2.044], [0.0, 7.708, -0.681], [0.0, 0.0, -0.681], [0.0, 3.854, -0.681], [3.854, 7.708, -0.681], [3.854, 0.0, -0.681], [3.854, 3.854, -0.681], [0.0, 9.634, 0.681], [0.0, 1.927, 0.681], [0.0, 5.781, 0.681], [3.854, 9.634, 0.681], [3.854, 1.927, 0.681], [3.854, 5.781, 0.681], [1.927, 5.781, 2.044], [1.927, 9.634, 2.044], [1.927, 1.927, 2.044], [5.781, 5.781, 2.044], [5.781, 9.634, 2.044], [5.781, 1.927, 2.044], [1.927, 7.708, 3.406], [1.927, 0.0, 3.406], [1.927, 3.854, 3.406], [5.781, 7.708, 3.406], [5.781, 0.0, 3.406], [5.781, 3.854, 3.406], [3.854, 3.854, 4.769], [3.854, 7.708, 4.769], [3.854, 0.0, 4.769], [7.708, 3.854, 4.769], [7.708, 7.708, 4.769], [7.708, 0.0, 4.769], [3.849, 5.76, 6.14], [3.844, 9.641, 6.124], [3.842, 1.94, 6.146], [7.714, 5.764, 6.141], [7.715, 9.64, 6.116], [7.716, 1.94, 6.14], [5.785, 9.633, 7.452], [1.92, 9.651, 7.488], [5.782, 1.971, 7.487], [5.781, 5.737, 7.494], [1.929, 5.744, 7.521], [1.921, 1.947, 7.535], [5.781, 7.692, 8.774], [1.933, 7.709, 8.812], [5.78, 0.023, 8.782], [1.918, 0.009, 8.882], [5.782, 3.846, 8.947], [1.909, 3.843, 8.975], [-0.011, 7.656, 10.123], [3.874, 7.72, 10.138], [7.646, 0.037, 10.194], [3.902, 0.022, 10.18], [3.858, 3.857, 10.342], [7.683, 3.845, 10.386], [7.598, 9.592, 11.436], [4.105, 9.629, 11.486], [3.84, 5.892, 11.611], [7.669, 5.881, 11.665], [3.881, 1.845, 11.711], [7.649, 1.844, 11.777], [1.988, 9.85, 12.41], [1.917, 6.294, 12.993], [5.724, 6.256, 13.055], [1.952, 1.196, 12.994], [5.701, 1.144, 13.183], [4.051, 9.584, 13.963], [7.458, 9.239, 14.004], [7.646, 3.343, 14.382], [3.839, 3.895, 14.214], [2.108, 8.043, 14.763], [1.833, 10.928, 14.726], [5.817, 11.007, 15.021], [1.67, 5.155, 15.266], [5.463, 7.893, 15.08], [5.952, 5.133, 15.276], [2.158, 2.186, 15.353], [5.484, 2.232, 15.605], [7.694, 6.856, 16.381], [3.718, 6.404, 16.475], [0.042, 0.736, 16.388], [3.737, 0.372, 16.456], [5.702, 4.033, 17.702], [5.731, 9.676, 17.447], [1.894, 3.601, 17.587], [1.901, 9.363, 17.252], [7.451, 2.228, 18.662], [7.527, 8.12, 18.71], [3.99, 2.166, 18.512], [3.937, 8.042, 18.585], [7.887, 10.892, 18.723], [7.897, 5.242, 18.758], [3.563, 10.833, 18.924], [3.56, 5.16, 19.04], [5.728, 0.594, 19.917], [5.745, 6.556, 19.95], [1.85, 1.039, 19.968], [1.857, 6.977, 20.019], [7.672, 3.732, 20.99], [7.667, 9.535, 21.079], [3.807, 3.317, 21.031], [3.814, 9.189, 21.089], [5.565, 5.066, 22.148], [5.555, 10.843, 22.272], [2.064, 5.131, 21.962], [2.048, 10.909, 22.135], [5.917, 2.158, 22.254], [5.876, 7.977, 22.364], [1.701, 2.22, 22.467], [1.754, 8.057, 22.561], [7.642, 0.47, 23.492], [7.667, 6.28, 23.418], [3.814, 0.822, 23.539], [3.806, 6.536, 23.515], [5.708, 3.625, 24.534], [5.688, 9.416, 24.631], [1.927, 4.009, 24.503], [1.944, 9.794, 24.663], [7.857, 2.233, 25.508], [7.836, 8.02, 25.559], [3.611, 2.274, 25.72], [3.646, 8.021, 25.725], [7.474, 10.854, 26.049], [7.544, 5.117, 25.864], [3.978, 10.835, 26.254], [3.946, 5.14, 25.934]]}}], "notes_on_the_results": {"notes": ["the search could add or remove atoms at the chemical potentials given, as if from a reservoir, and the interface energy includes what that gained; had the two crystals been their only source, with pure elements left over, the same cells would give 1.41 J/m², or less if those elements reacted in turn"]}, "run_times": ["structure search with the learned potential PET-MAD, 3 runs (138 to 187 atoms): 639 to 732 s each on 16 vCPUs (AMD EPYC).", "r²SCAN relaxation in our DFT code, 3 runs (138 to 187 atoms): 171 to 388 s each on 16 vCPUs (AMD EPYC, Intel Xeon).", "r²SCAN single point in our DFT code (162 atoms): 746 s on 16 vCPUs (AMD EPYC).", "r²SCAN single point in our DFT code (138 atoms): 317 s on 16 vCPUs (AMD EPYC).", "r²SCAN single point in our DFT code (187 atoms): 129 s on 60 vCPUs (AMD EPYC)."]}